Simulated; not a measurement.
{"formula": "CaLa4Mg2", "space_group": "R-3m", "property": "Bader charges", "method": {"name": "r²SCAN, with Bader's analysis of the density", "program": "our DFT code", "known_error": "In our tests on over 100 crystals, our DFT code's and VASP's mean charges of an element differed by 0.01 e in the median, and by about 0.3 e at most, in perchlorates, where our DFT code's match a calculation with all the electrons."}, "notes": ["Sites are numbered by element in the order of the structure's list, and are given only where an element's atoms differ by 0.05 e or more.", "A Bader charge is not an oxidation state: in a salt it's usually smaller, and in an alloy it also counts how the atoms share the space.", "Our own script averages the atoms' charges, and gives any maximum of the density on a bond between two like atoms of a non-metal or metalloid to those atoms.", "Electrons between the atoms, as in an electride, count as an atom's unless the density has a maximum there."], "values": {"mean_charges_e": {"Ca": 1.22, "La": 0.19, "Mg": -0.99}, "charges_of_unlike_sites_e": {"La1": -0.2, "La2": 0.58}, "mean_basin_volumes_Å3": {"Ca": 19.0, "La": 36.4, "Mg": 39.3}}, "structure": {"cell": {"a": 5.715, "c": 25.801}, "sites": [["Ca", "3a", 0, 0, 0], ["La", "6c", 0, 0, 0.1589], ["La", "6c", 0, 0, 0.4264], ["Mg", "6c", 0, 0, 0.2897]], "relaxed_in": "r²SCAN", "starting_structure": "a calculated one from the Alexandria database"}, "ground_state": {"method": "r²SCAN", "program": "our DFT code", "energy_above_hull_meV_per_atom": 46, "magnetic_order": "none"}, "run_times": {"this_property": ["Our DFT code, r²SCAN single point with Bader charges (7 atoms, 392 k-points): 14 s on 4 vCPUs (AMD EPYC)."]}}